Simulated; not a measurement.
{"formula": "MoF4", "space_group": "P4_2/mnm", "property": "band gap", "method": {"name": "HSE06, without phonons or spin–orbit coupling", "program": "dft", "known_error": "In our one test on a magnet of a 4d or 5d metal HSE06's gap was about 2 eV wider than the measured one, and in 44 magnetic insulators of 3d metals it missed by 0.7 eV on average."}, "notes": ["Whether the gap is direct is judged in the zone of the magnetic cell, which is twice as large as the crystal's primitive cell and folds its bands.", "Excitations within a partly filled d shell can absorb light far below this gap.", "An atomic sphere holds only a third to three quarters of a 4d or 5d ion's spin.", "The remaining notes are on the crystal's structure and ground state.", "r²SCAN+U+rVV10 can choose the wrong magnetic order, or give one to a crystal that really has none."], "caution": "The crystal's structure or ground state is in some doubt; see the notes after the results.", "values": {"band_gap_eV": 2.69, "gap_type": "indirect, but nearly direct", "least_direct_gap_eV": 2.7, "sizes_of_the_largest_moments_within_atomic_spheres_μB": {"Mo": 0.97}}, "structure": {"cell": {"a": 8.07, "c": 4.067}, "sites": [["Mo", "4f", 0.149, 0.149, 0], ["F", "4g", 0.1051, 0.8949, 0], ["F", "4g", 0.3597, 0.6403, 0], ["F", "8i", 0.1253, 0.3753, 0]], "relaxed_in": "r²SCAN+U+rVV10 (U = 2.7 eV on Mo)", "starting_structure": "a guess, made by putting other elements into another crystal's structure, and relaxing or resizing it with learned potentials"}, "ground_state": {"method": "r²SCAN+U+rVV10", "program": "dft", "energy_above_hull_meV_per_atom": 32, "band_gap_eV": 2.35, "magnetic_order": "antiferromagnetic"}, "notes_on_the_results": {"notes": ["The remaining notes are on the crystal's structure and ground state.", "Another structure of this formula, one built by analogy with a form of CrF₄, in space group C2/c, lies 18 meV per atom below the crystal.", "A U works against bonds between atoms of Mo or W, and favours moments in their place. In this crystal, atoms of Mo or W have moments, and their polyhedra share edges or faces. Not all such neighbours really bond. But if these do, their moments, their couplings and the gap may be false, and a form with shorter bonds may be more stable.", "The gap in r²SCAN+U+rVV10 may be too narrow, but a U on Mo or W can also open a gap in a crystal that is really a metal."]}, "run_times": {"this_property": ["HSE06 single point with band energies, 2 runs (40 atoms, 3×3×3 k-mesh, bands at 7 k-points, spin-polarised): 2.3 to 2.6 min each on 32 vCPUs (Intel Xeon).", "PBEsol+U single point, 2 runs (40 atoms, 4 k-points, spin-polarised): 12 to 16 s each on 4 vCPUs (Intel Xeon).", "PBEsol+U search for the lowest filling of the orbitals (40 atoms, 4 k-points, spin-polarised, light settings): 4.2 min on 4 vCPUs (Intel Xeon).", "Together these used 2.9 vCPU-hours."]}}